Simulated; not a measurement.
{"formula": "Ba3Mg3Sn8", "space_group": "Immm", "property": "Mössbauer parameters", "of": {"nucleus": "119Sn"}, "method": {"name": "r²SCAN", "program": "dft", "known_error": "In our tests its isomer shifts missed 27 measured ones by 0.12 mm/s on average, and its splittings were typically a quarter off, and too large for tin(II)."}, "notes": ["The parameters are for atoms at rest. Velocities are for the γ ray of 23.87 keV. The splitting has the sign of eQVzz, for the excited level's tabulated quadrupole moment Q of −132 mb (Stone, IAEA, INDC(NDS)-0833, 2021). A site's number counts its element's sites in the structure's order.", "The isomer shift is against CaSnO₃ or SnO₂, from the density at the nucleus by a straight line that is fitted to the measured shifts of 27 sites. How well it ranks similar crystals hasn't been tested.", "Spin–orbit coupling is left out, which can move the gradients at and beside Sn. In our tests it moved some heavy elements' by next to nothing, and Bi's in Bi₂Se₃ by over half.", "Where the asymmetry is near 1, the signs and Vzz's axis say little.", "The remaining notes are on the crystal's structure and ground state.", "r²SCAN puts grey tin, the reference for Sn, about 0.1 eV per atom too far below white tin, the metal (against the real difference in Mehl et al., arXiv:2010.07168). So a metal's formation energy can be about 0.1 eV too high for each Sn atom, as our fit to measured intermetallics also finds, with a wide scatter. That changes its energy above the hull only where elemental Sn is a competing phase."], "caution": "The crystal's structure or ground state is in some doubt; see the notes after the results.", "structure": {"cell": {"a": 4.582, "b": 10.5, "c": 18.708}, "sites": [["Ba", "2a", 0, 0, 0], ["Ba", "4i", 0, 0, 0.2672], ["Mg", "2d", 0.5, 0, 0.5], ["Mg", "4h", 0, 0.1955, 0.5], ["Sn", "8l", 0, 0.3166, 0.1223], ["Sn", "8l", 0, 0.3545, 0.366]], "relaxed_in": "r²SCAN", "starting_structure": "a calculated one from the Alexandria database"}, "values": {"sites": {"Sn1": {"isomer_shift_mm_per_s": 2.32, "quadrupole_splitting_mm_per_s": 0.86, "Vzz_1e21_V_per_m2": -10.0, "asymmetry": 0.46, "Vzz_axis": "at 89° to its shortest bond (to Sn)"}, "Sn2": {"isomer_shift_mm_per_s": 2.28, "quadrupole_splitting_mm_per_s": 1.03, "Vzz_1e21_V_per_m2": -10.9, "asymmetry": 0.96, "Vzz_axis": "along c"}}, "mean_isomer_shift_mm_per_s": 2.3}, "ground_state": {"method": "r²SCAN", "program": "dft", "energy_above_hull_meV_per_atom": 115, "magnetic_order": "none"}, "notes_on_the_results": {"notes": ["By Löwdin's projections, Sn1's valence shell holds 1.56 s and 3.02 p electrons, of which the p orbital along the axis of Vzz holds 1.17 electrons, and the two across it 0.92 each on average; Sn2's valence shell holds 1.48 s and 2.84 p electrons, of which the p orbital along the axis of Vzz holds 1.13 electrons, and the two across it 0.86 each on average. These counts move charge from anions to cations, so they compare only between sites with like neighbours, and to about 0.03 electron. In our tests such counts followed large changes of a gradient, but not always those of about 10%. In a few test crystals an s electron was worth about +3.6 mm/s of shift, and a p electron −0.4.", "The remaining notes are on the crystal's structure and ground state.", "The crystal's relaxation moved far from the starting structure."]}, "run_times": {"this_property": ["r²SCAN single point with electric field gradients, 2 runs (14 atoms): 6 s (225 k-points) and 31 s (480 k-points) on 16 vCPUs.", "r²SCAN single point (14 atoms, 225 k-points): 11 s on 16 vCPUs (AMD EPYC).", "Together these used 13 vCPU-minutes."]}}